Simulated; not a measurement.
{"formula": "La2NiSnO6", "space_group": "P2_1/c", "property": "shifts of the vibrations at Γ with pressure", "method": {"name": "harmonic modes at Γ, from force constants by displacements in r²SCAN+U, in cells with 2% less and more volume, with the shape and atoms relaxed, in the same magnetic order", "program": "The DFT code, with our own scripts for the modes and their slopes", "known_error": "We haven't tested a magnet's slopes against measurement, but in 14 insulators without moments, half of 62 measured slopes, all under 10 cm⁻¹ per GPa, were met within 0.4."}, "notes": ["A Grüneisen parameter is −d ln ν/d ln V, and a slope is that times the frequency over the bulk modulus, both at zero pressure and 0 K.", "In our tests, two codes' Grüneisen parameters differed by up to 0.15 for lines above 170 cm⁻¹, and mostly by up to 0.4 for those from 90 to 150, and none under 90 was compared. For a line near 90 cm⁻¹ that pressure softens fast, they were −5.9 and −4.4.", "Polar modes are taken at their transverse frequencies.", "The magnetic order lowers the symmetry, and so splits some lines. Their means are given.", "The cell's angles change too, so the axes' changes needn't add up to the volume's.", "The values leave out spin–orbit coupling.", "The remaining notes are on the crystal's structure and ground state.", "In our tests on oxides of divalent Mn or Ni, the gap in r²SCAN with a U was mostly too narrow, by up to 1.8 eV.", "r²SCAN+U can choose the wrong magnetic order, or give one to a crystal that really has none."], "values": {"highest_mode_slope_cm-1_per_GPa": 6.7, "highest_mode_gruneisen_parameter": 1.63, "least_gruneisen_parameter_of_modes_from_50_cm-1": -0.57, "modes": [{"frequency_cm-1": 82, "symmetry": "Au", "allowed_in": "infrared", "gruneisen_parameter": 1.5, "slope_cm-1_per_GPa": 0.8, "kinetic_energy_and_motion": "La 81%"}, {"frequency_cm-1": 94, "symmetry": "Ag", "allowed_in": "Raman", "gruneisen_parameter": 0.4, "slope_cm-1_per_GPa": 0.2, "kinetic_energy_and_motion": "La 93%"}, {"frequency_cm-1": 103, "symmetry": "Bg", "allowed_in": "Raman", "gruneisen_parameter": 1.1, "slope_cm-1_per_GPa": 0.7, "kinetic_energy_and_motion": "La 97%"}, {"frequency_cm-1": 109, "symmetry": "Au", "allowed_in": "infrared", "gruneisen_parameter": 1.6, "slope_cm-1_per_GPa": 1.1, "kinetic_energy_and_motion": "La 70%, Sn 23%"}, {"frequency_cm-1": 112, "symmetry": "Bu", "allowed_in": "infrared", "gruneisen_parameter": 1.1, "slope_cm-1_per_GPa": 0.8, "kinetic_energy_and_motion": "La 63%, Sn 30%"}, {"frequency_cm-1": 129, "symmetry": "Ag", "allowed_in": "Raman", "gruneisen_parameter": 1.8, "slope_cm-1_per_GPa": 1.4, "kinetic_energy_and_motion": "La 71%, O 29%"}, {"frequency_cm-1": 131, "symmetry": "Ag", "allowed_in": "Raman", "gruneisen_parameter": 2.4, "slope_cm-1_per_GPa": 2.0, "kinetic_energy_and_motion": "La 93%"}, {"frequency_cm-1": 145, "symmetry": "Bg", "allowed_in": "Raman", "gruneisen_parameter": 1.4, "slope_cm-1_per_GPa": 1.3, "kinetic_energy_and_motion": "La 95%"}, {"frequency_cm-1": 145, "symmetry": "Au", "allowed_in": "infrared", "gruneisen_parameter": 1.3, "slope_cm-1_per_GPa": 1.2, "kinetic_energy_and_motion": "Sn 28%, Ni 27%, La 24%"}, {"frequency_cm-1": 146, "symmetry": "Bu", "allowed_in": "infrared", "gruneisen_parameter": 1.9, "slope_cm-1_per_GPa": 1.8, "kinetic_energy_and_motion": "O 31%, La 30%, Ni 21%"}, {"frequency_cm-1": 148, "symmetry": "Bu", "allowed_in": "infrared", "gruneisen_parameter": 1.6, "slope_cm-1_per_GPa": 1.5, "kinetic_energy_and_motion": "La 37%, Sn 28%, Ni 22%"}, {"frequency_cm-1": 154, "symmetry": "Bu", "allowed_in": "infrared", "gruneisen_parameter": 1.7, "slope_cm-1_per_GPa": 1.6, "kinetic_energy_and_motion": "La 37%, Ni 25%, O 20%"}, {"frequency_cm-1": 157, "symmetry": "Bg", "allowed_in": "Raman", "gruneisen_parameter": 1.8, "slope_cm-1_per_GPa": 1.8, "kinetic_energy_and_motion": "La 79%, O 21%"}, {"frequency_cm-1": 159, "symmetry": "Au", "allowed_in": "infrared", "gruneisen_parameter": 1.4, "slope_cm-1_per_GPa": 1.4, "kinetic_energy_and_motion": "La 42%, Ni 28%, Sn 17%"}, {"frequency_cm-1": 171, "symmetry": "Bg", "allowed_in": "Raman", "gruneisen_parameter": -0.17, "slope_cm-1_per_GPa": -0.2, "kinetic_energy_and_motion": "O 87%"}, {"frequency_cm-1": 173, "symmetry": "Au", "allowed_in": "infrared", "gruneisen_parameter": 0.59, "slope_cm-1_per_GPa": 0.7, "kinetic_energy_and_motion": "Sn 59%, Ni 30%"}, {"frequency_cm-1": 195, "symmetry": "Ag", "allowed_in": "Raman", "gruneisen_parameter": 0.7, "slope_cm-1_per_GPa": 0.9, "kinetic_energy_and_motion": "O 65%, La 35%"}, {"frequency_cm-1": 208, "symmetry": "Au", "allowed_in": "infrared", "gruneisen_parameter": 2.78, "slope_cm-1_per_GPa": 3.7, "kinetic_energy_and_motion": "Ni 60%, O 20%, Sn 19%"}, {"frequency_cm-1": 209, "symmetry": "Bg", "allowed_in": "Raman", "gruneisen_parameter": -0.57, "slope_cm-1_per_GPa": -0.8, "kinetic_energy_and_motion": "O 99%"}, {"frequency_cm-1": 224, "symmetry": "Bu", "allowed_in": "infrared", "gruneisen_parameter": 2.32, "slope_cm-1_per_GPa": 3.3, "kinetic_energy_and_motion": "Ni 48%, Sn 24%, O 17%"}, {"frequency_cm-1": 232, "symmetry": "Au", "allowed_in": "infrared", "gruneisen_parameter": 1.86, "slope_cm-1_per_GPa": 2.7, "kinetic_energy_and_motion": "O 56%, Ni 35%"}, {"frequency_cm-1": 239, "symmetry": "Bu", "allowed_in": "infrared", "gruneisen_parameter": 2.05, "slope_cm-1_per_GPa": 3.1, "kinetic_energy_and_motion": "Ni 66%, O 20%"}, {"frequency_cm-1": 245, "symmetry": "Bu", "allowed_in": "infrared", "gruneisen_parameter": 1.6, "slope_cm-1_per_GPa": 2.5, "kinetic_energy_and_motion": "Ni 59%, O 35%"}, {"frequency_cm-1": 247, "symmetry": "Au", "allowed_in": "infrared", "gruneisen_parameter": 1.68, "slope_cm-1_per_GPa": 2.6, "kinetic_energy_and_motion": "Ni 58%, O 25%"}, {"frequency_cm-1": 252, "symmetry": "Ag", "allowed_in": "Raman", "gruneisen_parameter": 0.44, "slope_cm-1_per_GPa": 0.7, "kinetic_energy_and_motion": "O 97%"}, {"frequency_cm-1": 253, "symmetry": "Au", "allowed_in": "infrared", "gruneisen_parameter": 1.18, "slope_cm-1_per_GPa": 1.9, "kinetic_energy_and_motion": "O 55%, Sn 20%, Ni 18%"}, {"frequency_cm-1": 264, "symmetry": "Bu", "allowed_in": "infrared", "gruneisen_parameter": 0.81, "slope_cm-1_per_GPa": 1.4, "kinetic_energy_and_motion": "O 57%, Sn 30%"}, {"frequency_cm-1": 274, "symmetry": "Au", "allowed_in": "infrared", "gruneisen_parameter": 0.74, "slope_cm-1_per_GPa": 1.3, "kinetic_energy_and_motion": "O 60%"}, {"frequency_cm-1": 275, "symmetry": "Bu", "allowed_in": "infrared", "gruneisen_parameter": 0.61, "slope_cm-1_per_GPa": 1.1, "kinetic_energy_and_motion": "O 47%, Sn 40%"}, {"frequency_cm-1": 293, "symmetry": "Au", "allowed_in": "infrared", "gruneisen_parameter": 0.8, "slope_cm-1_per_GPa": 1.5, "kinetic_energy_and_motion": "O 65%, Sn 31%"}, {"frequency_cm-1": 293, "symmetry": "Ag", "allowed_in": "Raman", "gruneisen_parameter": 0.58, "slope_cm-1_per_GPa": 1.1, "kinetic_energy_and_motion": "O 98%"}, {"frequency_cm-1": 305, "symmetry": "Bg", "allowed_in": "Raman", "gruneisen_parameter": 1.81, "slope_cm-1_per_GPa": 3.5, "kinetic_energy_and_motion": "O 92%"}, {"frequency_cm-1": 319, "symmetry": "Bu", "allowed_in": "infrared", "gruneisen_parameter": 0.78, "slope_cm-1_per_GPa": 1.6, "kinetic_energy_and_motion": "O 72%"}, {"frequency_cm-1": 329, "symmetry": "Ag", "allowed_in": "Raman", "gruneisen_parameter": 0.94, "slope_cm-1_per_GPa": 2.0, "kinetic_energy_and_motion": "O 98%"}, {"frequency_cm-1": 340, "symmetry": "Au", "allowed_in": "infrared", "gruneisen_parameter": 1.45, "slope_cm-1_per_GPa": 3.1, "kinetic_energy_and_motion": "O 90%"}, {"frequency_cm-1": 347, "symmetry": "Bg", "allowed_in": "Raman", "gruneisen_parameter": 1.01, "slope_cm-1_per_GPa": 2.2, "kinetic_energy_and_motion": "O 96%"}, {"frequency_cm-1": 348, "symmetry": "Bu", "allowed_in": "infrared", "gruneisen_parameter": 1.28, "slope_cm-1_per_GPa": 2.8, "kinetic_energy_and_motion": "O 84%"}, {"frequency_cm-1": 357, "symmetry": "Bu", "allowed_in": "infrared", "gruneisen_parameter": 1.25, "slope_cm-1_per_GPa": 2.8, "kinetic_energy_and_motion": "O 86%"}, {"frequency_cm-1": 384, "symmetry": "Au", "allowed_in": "infrared", "gruneisen_parameter": 1.01, "slope_cm-1_per_GPa": 2.5, "kinetic_energy_and_motion": "O 87%"}, {"frequency_cm-1": 398, "symmetry": "Bg", "allowed_in": "Raman", "gruneisen_parameter": 0.63, "slope_cm-1_per_GPa": 1.6, "kinetic_energy_and_motion": "O 99%"}, {"frequency_cm-1": 404, "symmetry": "Ag", "allowed_in": "Raman", "gruneisen_parameter": 1.08, "slope_cm-1_per_GPa": 2.8, "kinetic_energy_and_motion": "O 100%"}, {"frequency_cm-1": 409, "symmetry": "Ag", "allowed_in": "Raman", "gruneisen_parameter": 1.09, "slope_cm-1_per_GPa": 2.8, "kinetic_energy_and_motion": "O 100%"}, {"frequency_cm-1": 435, "symmetry": "Bu", "allowed_in": "infrared", "gruneisen_parameter": 0.75, "slope_cm-1_per_GPa": 2.1, "kinetic_energy_and_motion": "O 96%"}, {"frequency_cm-1": 452, "symmetry": "Bg", "allowed_in": "Raman", "gruneisen_parameter": 2.33, "slope_cm-1_per_GPa": 6.7, "kinetic_energy_and_motion": "O 100%; stretches Ni–O and Sn–O"}, {"frequency_cm-1": 461, "symmetry": "Ag", "allowed_in": "Raman", "gruneisen_parameter": 2.49, "slope_cm-1_per_GPa": 7.3, "kinetic_energy_and_motion": "O 100%; stretches Sn–O and Ni–O"}, {"frequency_cm-1": 466, "symmetry": "Ag", "allowed_in": "Raman", "gruneisen_parameter": 2.4, "slope_cm-1_per_GPa": 7.1, "kinetic_energy_and_motion": "O 100%; stretches Sn–O and Ni–O"}, {"frequency_cm-1": 484, "symmetry": "Au", "allowed_in": "infrared", "gruneisen_parameter": 1.04, "slope_cm-1_per_GPa": 3.2, "kinetic_energy_and_motion": "O 91%"}, {"frequency_cm-1": 491, "symmetry": "Bg", "allowed_in": "Raman", "gruneisen_parameter": 1.01, "slope_cm-1_per_GPa": 3.2, "kinetic_energy_and_motion": "O 100%"}, {"frequency_cm-1": 543, "symmetry": "Bu", "allowed_in": "infrared", "gruneisen_parameter": 2.07, "slope_cm-1_per_GPa": 7.1, "kinetic_energy_and_motion": "O 93%; stretches Sn–O and Ni–O"}, {"frequency_cm-1": 544, "symmetry": "Au", "allowed_in": "infrared", "gruneisen_parameter": 2.11, "slope_cm-1_per_GPa": 7.3, "kinetic_energy_and_motion": "O 93%; stretches Sn–O and Ni–O"}, {"frequency_cm-1": 548, "symmetry": "Au", "allowed_in": "infrared", "gruneisen_parameter": 2.11, "slope_cm-1_per_GPa": 7.3, "kinetic_energy_and_motion": "O 92%; stretches Sn–O"}, {"frequency_cm-1": 556, "symmetry": "Bu", "allowed_in": "infrared", "gruneisen_parameter": 2.09, "slope_cm-1_per_GPa": 7.4, "kinetic_energy_and_motion": "O 94%; stretches Sn–O and Ni–O"}, {"frequency_cm-1": 563, "symmetry": "Au", "allowed_in": "infrared", "gruneisen_parameter": 1.88, "slope_cm-1_per_GPa": 6.7, "kinetic_energy_and_motion": "O 93%; stretches Sn–O"}, {"frequency_cm-1": 570, "symmetry": "Bu", "allowed_in": "infrared", "gruneisen_parameter": 1.88, "slope_cm-1_per_GPa": 6.8, "kinetic_energy_and_motion": "O 95%; stretches Sn–O and Ni–O"}, {"frequency_cm-1": 599, "symmetry": "Bg", "allowed_in": "Raman", "gruneisen_parameter": 1.71, "slope_cm-1_per_GPa": 6.5, "kinetic_energy_and_motion": "O 98%; stretches Sn–O and Ni–O"}, {"frequency_cm-1": 636, "symmetry": "Bg", "allowed_in": "Raman", "gruneisen_parameter": 1.56, "slope_cm-1_per_GPa": 6.3, "kinetic_energy_and_motion": "O 100%; stretches Sn–O and Ni–O"}, {"frequency_cm-1": 649, "symmetry": "Ag", "allowed_in": "Raman", "gruneisen_parameter": 1.63, "slope_cm-1_per_GPa": 6.7, "kinetic_energy_and_motion": "O 100%; stretches Sn–O and Ni–O"}], "bulk_modulus_GPa": 158, "percent_change_of_axes_for_1_percent_of_volume": {"a": 0.25, "b": 0.42, "c": 0.3}}, "structure": {"cell": {"a": 5.632, "b": 5.738, "c": 9.773, "beta": 124.9}, "sites": [["La", "4e", 0.238, 0.0449, 0.7493], ["Ni", "2a", 0, 0, 0], ["Sn", "2d", 0.5, 0, 0.5], ["O", "4e", 0.1593, 0.2043, 0.4516], ["O", "4e", 0.2471, 0.7087, 0.4502], ["O", "4e", 0.3439, 0.0269, 0.2516]], "relaxed_in": "r²SCAN+U (U = 2.4 eV on Ni)", "starting_structure": "a calculated one from the Alexandria database"}, "ground_state": {"method": "r²SCAN+U", "program": "dft", "energy_above_hull_meV_per_atom": 4, "magnetic_order": "antiferromagnetic"}, "notes_on_the_results": {"notes": ["A separate calculation of its harmonic spectrum, by frozen waves, found no imaginary mode at its own wavevectors."]}, "run_times": {"this_property": ["r²SCAN+U relaxation in a fixed cell, 9 runs (40 atoms, 96 k-points, spin-polarised): from 3.3 min to 5.7 min (both of those: 4 steps) on 16 vCPUs (AMD EPYC), summing to 39 min.", "r²SCAN+U finite-difference Γ-point phonons with their ground state, 3 runs (40 atoms, 16 k-points, spin-polarised): 32 to 59 min each on 16 vCPUs (Intel Xeon), summing to 2.4 h.", "Together these used 49 vCPU-hours."]}}